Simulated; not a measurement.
{"film": "amorphous In–Ga–Zn oxide (In:Ga:Zn = 2:1:2)", "defect": "one added H", "method": "Plane-wave PAW DFT in VASP 6.6.1, with the potentials In_d, Ga_d_GW, Zn, O and H, at 450 eV, in a periodic amorphous cell of about 72 metal atoms, made self-consistent at the one k-point (¼, ¼, ¼). Each run begins with a rough one in PBEsol, which in a charged cell gives a BRMIX warning, as it starts from neutral atoms. Every run is a single point at a structure that r²SCAN relaxed in our DFT code, in a cell that a learned potential had quenched. A defect's structure is a minimum from a search about one site. It needn't be the lowest there, nor its charge the stable one. The cell has one defect for about 100 O, and a uniform background cancels any charge. Its O are matched to the perfect film's by the least movement, which also names any vacant site, and a distance from the defect is from the nearest of that site and its H. r²SCAN and LAK are meta-GGAs, and HSE06 is a screened hybrid. A shift is a core electron's binding energy, as XPS sees it, less its element's mean in the perfect cell. An initial-state shift has no hole, and is that of the depth of r²SCAN's 1s level, for the metals too. A shift with the hole comes from the cost in total energy of taking an electron from one atom's O 1s, In 3d, Ga 2p or Zn 2p shell and out of the cell, while the valence electrons relax, without spin, and the atoms and the other core electrons are held. That cost less the 1s level's depth is set against its mean over eight O, or two atoms of that metal, drawn at random from the perfect cell, and the difference is added to the initial-state shift. A defect's cell is aligned with the perfect one on the levels of the half of the atoms that lie furthest from the defect. The atoms described are any hydroxyl's O, the nearest metal to any H on metal and, where electrons are trapped, the nearby metal or pair of metals whose spheres gain most s electrons in r²SCAN. Beside an H, those must also match the metals that hold the electrons in our DFT code. If that leaves no O or no metal, the most changed one is added, which is that within 4 Å whose 1s level the defect moves most, up or down. In, Ga and Zn count as bonded to O within 2.65, 2.35 and 2.5 Å, and to H within 2.45, 2.2 and 2.25, and H to O within 1.3.", "film's_making": "The film is modelled by 7 cubic, periodic and stoichiometric cells of 161 atoms, with no surface and no hydrogen of their own. A learned potential cooled each from a melt, at 10 K/ps from 1,900 to 700 K, at no pressure. 1 more of this film's cells was dropped for beginning to crystallise. r²SCAN relaxed the cells to zero pressure, though a cube keeps a shear stress of about 1 GPa, and aged them: it put a vacancy (neutral, and +2) or a proton at each O, or a hydride beside each metal atom, relaxed, undid that and relaxed again, and kept any form that was over 0.04 eV lower with no O–O or metal–metal bond. A wider search can still find lower ones. A sputtered or ALD film isn't made so, and its structure may differ.", "known_errors": "An initial-state shift can have the wrong sign beside a defect: in our first 450 or so defects, r²SCAN's hole added 0.4 to 1.0 eV at a hydroxyl, and took 0.3 to 1.0 eV from a metal with trapped electrons, 0.2 ± 0.1 from a hydride's metal and 0.1 ± 0.2 from an O beside a vacancy. Beside a charged defect that was alone, with no free carriers, the shifts would be roughly 0.2 eV higher for each positive charge and lower for each negative one, which can be 100% of them, and that isn't added. The few drawn atoms leave the zero of the shifts with a hole unsure by about 0.04 eV, or 8% of a shift of 0.5 eV. In five defects' cells, a cutoff of 600 eV or four k-points moved r²SCAN's shifts by at most 0.01 eV, or 2% of their mean size. Between gases, such shifts were within about 5% of those of PySCF with all electrons, though each metal had only two or three gases. No larger cell was tried, and no second code has repeated a film.", "lab_check": "Against hydroxyls' measured O 1s shifts in eight crystalline hydroxides and oxyhydroxides, r²SCAN's were 14% (0.16 eV) off on average, mostly too small, which passes our bar of 25%. LAK's and HSE06's were 12% off. In amorphous InGaZnO₄, ZnGa₂O₄ and ZnAl₂O₄, seven separations of O 1s from a metal's line, less the same in that metal's own oxide, were 92% (0.23 eV) off in r²SCAN, which misses that bar, though the sources themselves scatter by 0.1 to 0.3 eV. The shifts of metal–metal bonds in GaSe and InSe had the right sign and were 33% too small, but are too few for a test. No shift at a vacancy or a hydride was checked.", "series": "XPS shifts: added H atoms in amorphous In–Ga–Zn oxide (In:Ga:Zn = 2:1:2)", "cell": {"name": "cell 7, site 113", "atoms_with_no_defect": "In28 Ga14 Zn28 O91", "side_Å": 12.69, "film's_density_g/cm³": 6.03}, "charge": "−1", "hydrogen_is": "H on metal", "atoms_within_4_Å_of_the_defect_or_described_below,_by_their_numbers_in_this_cell,_xyz_in_Å": "H 161: 0.00 0.00 0.00; Zn 66: -1.40 -0.39 -0.68; Ga 41: 0.86 -1.18 1.01; O 114: 1.59 0.49 1.69; O 120: 1.85 -1.71 -0.53; O 86: -1.74 1.60 -1.08; O 113: -0.72 -2.14 1.30; O 95: -0.85 -1.24 -2.33; In 12: 1.15 -0.97 -2.34; O 107: 0.48 2.92 0.29; O 74: 1.32 1.09 -2.48; In 1: 0.07 2.54 -1.74; In 2: -1.63 2.71 0.84; O 125: -3.23 -0.73 -0.29; Ga 31: 1.30 2.31 2.03; O 124: -2.61 1.15 1.92; O 117: 1.66 -1.91 2.63; Zn 43: 3.46 1.04 1.03", "about_this_form": ["This form came from a search for H on metal, which usually isn't the lowest at this charge: in r²SCAN a hydroxyl beside a metal–metal bond is often lower."], "atoms": [{"line": "O 1s of atom 113", "is": "the most changed O within 4 Å", "neighbours_(and_how_many_O_each_metal_has)": "Ga at 1.87 Å (4 O), Zn at 2.01 Å (5 O), In at 2.16 Å (5 O)", "from_the_defect_Å": 2.61, "in_the_perfect_film": "Ga at 1.83 Å (4 O), Zn at 1.98 Å (4 O), In at 2.25 Å (5 O)", "moved_from_there_Å": 0.66, "initial-state_shift_in_r²SCAN_eV": -0.75, "of_which_the_change_from_the_perfect_film_eV": -0.88, "shift_with_the_hole_eV": {"r²SCAN": -0.82, "LAK": -0.82, "HSE06": -0.87}}, {"line": "Zn 2p of atom 66", "is": "the nearest metal to an H on metal", "neighbours": "O at 1.90, 1.94 and 2.06 Å; H at 1.60 Å; nearest metal Ga at 2.93 Å", "from_the_defect_Å": 1.6, "in_the_perfect_film": "O at 1.92, 1.93, 1.98 and 2.05 Å; nearest metal Ga at 3.06 Å", "moved_from_there_Å": 0.21, "initial-state_shift_in_r²SCAN_eV": 0.19, "of_which_the_change_from_the_perfect_film_eV": 0.12, "shift_with_the_hole_eV": {"r²SCAN": -0.13, "LAK": -0.22, "HSE06": -0.14}}], "other_atoms_within_4_Å": {"columns": "the atom (and its neighbours), its distance from the defect in Å, its initial-state shift in r²SCAN, and the change in that from the perfect film, in eV", "rows": ["Ga 41 (4 O and 1 H, was 4 O) 1.77 -0.21 -0.32", "O 114 (Ga2Zn2) 2.37 -0.17 -0.33", "O 120 (In2Ga) 2.58 0.32 -0.20", "O 86 (In2GaZn) 2.60 0.19 -0.23", "O 95 (In2Zn) 2.77 -0.38 -0.09", "In 12 (4 O) 2.78 0.06 -0.08", "O 107 (In3Ga) 2.98 -0.15 0.04", "O 74 (In3) 3.01 -0.49 0.00", "In 1 (5 O, was 6 O) 3.08 -0.23 0.04", "In 2 (6 O) 3.27 0.38 0.03", "O 125 (InGaZn) 3.33 0.18 0.10", "Ga 31 (5 O) 3.34 -0.15 -0.05", "O 124 (In2Ga) 3.44 0.45 0.04", "O 117 (GaZn3) 3.65 -0.21 -0.69", "Zn 43 (4 O) 3.76 -0.19 -0.07"]}, "initial-state_shifts_in_r²SCAN_of_the_cell's_91_O": {"mean_change_from_the_perfect_film_of_the_10_within_4_Å_eV": -0.22, "greatest_eV": {"here": 0.77, "at_the_same_sites_in_the_perfect_film": 0.9}, "number_over_+0.8_eV": {"here": 0, "at_the_same_sites_in_the_perfect_film": 1}}, "rough_addition_to_the_shifts_beside_the_defect_if_it_were_alone,_with_no_background_or_free_carriers,_as_a_point_charge_in_the_film's_calculated_static_permittivity_eV": -0.2, "mean_seconds_for_one_hole_on_16_vCPUs,_with_the_last_two_starting_from_r²SCAN's_orbitals": {"the start in PBEsol": 205, "r²SCAN": 350, "LAK": 474, "HSE06": 2044}, "run_times": ["r²SCAN ground state, with core levels and field gradients, in VASP, 2 runs (161 to 162 atoms): 580 to 686 s each on 16 vCPUs (AMD EPYC).", "single points with a core hole in r²SCAN, then LAK, then HSE06, in VASP, 2 runs (162 atoms): 2,752 to 3,393 s each on 16 vCPUs (Intel Xeon).", "LAK ground state, with core levels and field gradients, in VASP (162 atoms): 703 s on 16 vCPUs (Intel Xeon).", "HSE06 ground state, with core levels and field gradients, in VASP (162 atoms): 2,121 s on 16 vCPUs (Intel Xeon)."]}